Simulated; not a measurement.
{"formula": "Zn2TeS", "space_group": "P-4m2", "property": "electronic permittivity and Born charges", "method": {"name": "HSE06 perturbation theory, with the ions held, on the structure from r²SCAN", "program": "dft", "known_error": "In our tests of HSE06 on 19 crystals without moments, the electronic permittivity was typically 2% from the measured one, and at worst 35% too low."}, "notes": ["The indices and the reflectance, at normal incidence, hold well below the gap and above the vibrations, and the polarisability is by Clausius and Mossotti's relation. A single permittivity is a mean over directions, and the single index and the reflectance follow from the mean electronic permittivity. The principal indices are listed lowest first, and the birefringence is their spread.", "Tensors have x along a and y in the plane of a and b, and a Born tensor is that of the atom at its site's listed position, with a row for each direction of the field.", "The structure's stability wasn't tested in HSE06.", "The values leave out spin–orbit coupling.", "The remaining notes are on the crystal's structure and ground state.", "The gap in r²SCAN is typically 20 to 30% too narrow, by our tests.", "With spin–orbit coupling a gap in r²SCAN is usually too narrow, so it needn't be nearer the real one than the gap without."], "caution": "Some of these results are doubtful; see the notes after them.", "structure": {"cell": {"a": 4.081, "c": 5.728}, "sites": [["Zn", "2g", 0, 0.5, 0.2813], ["Te", "1a", 0, 0, 0], ["S", "1c", 0.5, 0.5, 0.5]], "relaxed_in": "r²SCAN", "starting_structure": "a calculated one from the Open Quantum Materials Database"}, "values": {"electronic_permittivity": 6.3, "refractive_index": 2.51, "principal_refractive_indices": [2.506, 2.513, 2.513], "birefringence": 0.007, "reflectance_below_the_gap": 0.185, "electronic_polarisability_Å3_per_formula_unit": 14.5, "electronic_permittivity_tensor": [[6.31, 0, 0], [0, 6.31, 0], [0, 0, 6.28]], "born_charges_e": [{"site": "Zn", "mean": 2.06, "tensor": [[2.1, 0, 0], [0, 2.0, 0], [0, 0, 2.07]]}, {"site": "Te", "mean": -1.72, "tensor": [[-1.61, 0, 0], [0, -1.61, 0], [0, 0, -1.95]]}, {"site": "S", "mean": -2.39, "tensor": [[-2.49, 0, 0], [0, -2.49, 0], [0, 0, -2.18]]}]}, "ground_state": {"method": "r²SCAN", "program": "dft", "energy_above_hull_meV_per_atom": 68, "magnetic_order": "none"}, "notes_on_the_results": {"notes": ["Where the gap without exact exchange is narrow or closed, as it is here, HSE06's electronic permittivity can be far off."]}, "run_times": {"this_property": ["HSE06 single point (4 atoms, 96 k-points): 8 s on 16 vCPUs (AMD EPYC).", "HSE06 DFPT permittivity and Born charges with their ground state (4 atoms, 96 k-points, 800-point k-mesh for the field's response in a reduced basis, 1,960-point k-mesh for the sum of the electric susceptibility, 3×3×3 k-mesh for the exact exchange in that response): 4.4 min on 16 vCPUs (AMD EPYC).", "Together these used 73 vCPU-minutes."]}}